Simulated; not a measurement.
{"formula": "Be2Te7Cl6", "space_group": "Pnnm", "property": "point defect", "of": {"defect": "interstitial H"}, "method": {"name": "DD-RSH-CAM supercell at one k-point, with the atoms held where r²SCAN+rVV10 left them after a search in PBEsol, and corrected for its size", "program": "VASP 6.6.1, with our DFT code for the band gap and the permittivities, and pydefect 0.10.1 for the correction"}, "notes": ["Charges from +1 to −1 were calculated, in a supercell of 60 atoms whose images lie 10.9 Å apart. There, at one mean-value k-point, away from Γ, VASP relaxed 14 defect structures with PBEsol, and then, with r²SCAN+rVV10, the best at each charge that the defect held. A relaxation stops, often at its first step in the second functional, once it is predicted to gain under 4 meV more in the first or 8 meV in the second, and that gain is counted. One that runs out of steps may have up to 50 meV left. The size correction (after Kumagai and Oba) uses a static permittivity taken as 10.2 to 19.2 by axis. In our DFT code's perturbation theory with r²SCAN a polar vibration is too near zero in frequency to fix the permittivity, and that vibration is taken as real and very soft.", "VASP then ran DD-RSH-CAM on four of the defect's structures and on the perfect cell, with the atoms held. Those are the states that were stable in r²SCAN or might become so, and the hybrid hasn't tested any other charge. The valence-band top is the perfect cell's highest level, moved by r²SCAN's step from its k-point to the true top, and the gap of 2.1 eV is DD-RSH-CAM's by our DFT code. These values leave out spin–orbit coupling, which narrows the ground state's gap by 0.16 eV. DD-RSH-CAM's share of exact exchange falls from 100% at short range to 14% at long range, which is the inverse of the crystal's electronic permittivity, and is half way between at 0.4 Å.", "Only its likeliest places were calculated, so a lower one may have been missed. Only the nearest neighbours are listed, so longer bonds may be left out.", "The remaining notes are on the crystal's structure and ground state.", "The gap in r²SCAN+rVV10 is typically 20 to 30% too narrow, by our tests.", "With spin–orbit coupling a gap in r²SCAN+rVV10 is usually too narrow, so it needn't be nearer the real one than the gap without."], "caution": "The crystal's structure or ground state is in some doubt; see the notes after the results.", "values": {"host_band_gap_eV": 2.08, "stable_charges": [1, -1], "further_charges_may_be_stable": true, "transition_levels": [{"charges": "+1/-1", "above_valence_band_eV": 1.12, "below_conduction_band_eV": 0.95}]}, "structure": {"cell": {"a": 5.427, "b": 9.772, "c": 16.58}, "sites": [["Be", "4e", 0, 0, 0.0803], ["Te", "2c", 0, 0.5, 0], ["Te", "4f", 0, 0.5, 0.2408], ["Te", "8h", 0.1689, 0.1105, 0.3699], ["Cl", "4g", 0.2437, 0.9136, 0], ["Cl", "8h", 0.143, 0.1508, 0.1453]], "relaxed_in": "r²SCAN+rVV10", "starting_structure": "a measured one from the Crystallography Open Database"}, "ground_state": {"method": "r²SCAN+rVV10", "program": "our DFT code", "energy_above_hull_meV_per_atom": 0, "magnetic_order": "none"}, "notes_on_the_results": {"notes": ["As the Fermi level rises through the gap, the defect's charge goes from +1 to −1. (+1/−1) lies 1.12 eV above the valence-band top and 0.95 eV below the conduction-band bottom. It takes more than one electron at once, but there the charge 0 lies 0.01 eV higher, so near that a negative U isn't shown.", "Counting from the valence-band top, the study from r²SCAN+rVV10's energies, in HSE06's gap of 1.8 eV, has (+1/0) at 0.98 eV; (0/−1) at 1.11 eV. That puts (+1/0) 0.82 eV and (0/−1) 0.69 eV below HSE06's conduction-band bottom. That study's energy at a charge of 0 isn't plain r²SCAN's, whose self-interaction tends to spread a carrier. The trapped electron's energy is taken from its orbital, as calculated in the same structure without that carrier.", "At a charge of +1, it has 1 Te at 1.69 Å. At a charge of −1, it has 1 Te at 1.68 Å, and one Te atom has moved 0.9 Å away from it.", "With self-interaction taken out, the study in r²SCAN traps an electron 0.82 eV from the conduction-band bottom, at a charge of 0. Methods can differ by half an eV or more on such a carrier, even on one structure.", "The remaining notes are on the crystal's structure and ground state.", "The ground state's band edges weren't searched for again with spin–orbit coupling, so its gap with that may be too wide."], "on_the_method": {"known_error": "This sort of defect wasn't checked systematically, but donors' levels deeper than 0.1 eV were 0.4 eV from measured ones on average, and anion vacancies' 0.2 eV."}}, "run_times": {"this_property": ["Our DFT code, r²SCAN DFPT permittivity and Born charges with their ground state (30 atoms, 24 k-points, further k-points of its own for the field's response): 56 s on 16 vCPUs (AMD EPYC).", "Our DFT code, RPA@r²SCAN dielectric matrix at one q-point with its ground state (30 atoms, 2 k-points, 3,668 empty bands, 100 eV screening cutoff): 6.9 min on 16 vCPUs (Intel Xeon).", "Our DFT code, DD-RSH-CAM single point (30 atoms, 8 k-points): 2.3 min on 32 vCPUs (Intel Xeon).", "Our DFT code, DD-RSH-CAM's screened stand-in single point with band energies (30 atoms, 8 k-points, bands at 3 k-points): 3.0 min on 32 vCPUs (AMD EPYC).", "Our DFT code, r²SCAN single point (30 atoms, 12 k-points): 20 s on 4 vCPUs (AMD EPYC).", "Our DFT code, r²SCAN single point (30 atoms, 48 k-points): 16 s on 16 vCPUs (AMD EPYC).", "Our DFT code, r²SCAN single point with band energies, 5 runs (30 atoms): from 13 s (12 k-points, bands at 15 k-points) to 25 s (12 k-points, bands at 28 k-points) on 16 vCPUs, summing to 1.8 min.", "Our DFT code, HSE06 single point with band energies (30 atoms, 8 k-points, bands at 3 k-points): 3.0 min on 32 vCPUs (Intel Xeon).", "Our DFT code, r²SCAN DFPT Γ-point phonons, permittivity and Born charges with their ground state (30 atoms, 24 k-points, further k-points of its own for the field's response): 2.6 min on 16 vCPUs (AMD EPYC).", "Our DFT code, r²SCAN DFPT Γ-point phonons with their ground state (30 atoms, 72 k-points): 9.0 min on 16 vCPUs (Intel Xeon).", "pydefect, finite-size charge corrections, 27 runs: 2 to 4 s each on 4 vCPUs, summing to 70 s.", "Its runs, timed or not, include those on the perfect crystal, and the semilocal search for the defect's structures."]}}